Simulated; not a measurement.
{"formula": "Ca3Cu3Ga", "space_group": "C2/m", "property": "plasma frequency and Fermi velocity", "method": {"name": "r²SCAN", "program": "The DFT code and BoltzTraP2 26.3.1", "known_error": "In our tests on 28 metals, its plasma frequencies missed the measured ones by 13% in the median and were mostly too high, most of all in the magnets Fe and FeSn, at 1.7 and 2.6 times the measured."}, "notes": ["BoltzTraP2 interpolated the bands from 1710 irreducible k-points. The sums over the Fermi surface are at 300 K, without spin–orbit coupling. The plasma frequency is Drude's, unscreened. All electrons are taken to have one mean free path λ, which isn't calculated. Correlations that make electrons heavier are left out."], "structure": {"cell": {"a": 10.623, "b": 4.317, "c": 14.311, "beta": 110.52}, "sites": [["Ca", "4i", 0.0318, 0, 0.385], ["Ca", "4i", 0.1062, 0, 0.9229], ["Ca", "4i", 0.2525, 0, 0.2338], ["Cu", "4i", 0.3666, 0, 0.4619], ["Cu", "4i", 0.4074, 0, 0.9211], ["Cu", "4i", 0.4433, 0, 0.7635], ["Ga", "4i", 0.2529, 0, 0.5959]], "relaxed_in": "r²SCAN", "starting_structure": "a calculated one from the Alexandria database"}, "values": {"plasma_frequency_eV": 3.25, "rms_fermi_velocity_1e5_m_per_s": 3.88, "resistivity_times_mean_free_path_1e-16_ohm_m2": 20.1, "lowest_plasma_frequency_eV": 2.22, "highest_plasma_frequency_eV": 3.85, "resistivity_times_mean_free_path_along_best_axis_1e-16_ohm_m2": 14.7, "resistivity_times_mean_free_path_along_worst_axis_1e-16_ohm_m2": 36.0}, "ground_state": {"method": "r²SCAN", "program": "dft", "energy_above_hull_meV_per_atom": 35, "magnetic_order": "none"}, "notes_on_the_results": {"notes": ["The plasma frequency is 3.85 eV at 2° from the normal to the ab plane, 3.45 along b and 2.22 at 2° from a, with a root mean square of 3.25. On their own k-mesh, these sums have 0.59 states per eV and atom at the Fermi level.", "The resistivity times λ is 14.7 × 10⁻¹⁶ Ω m² at 4° from the normal to the ab plane, 18.6 along b and 36.0 at 4° from a, with a harmonic mean of 20.1."]}, "run_times": {"this_property": ["r²SCAN single point with band energies, 8 runs (14 atoms, 144 k-points): from 32 s (bands at 82 k-points) to 85 s (bands at 855 k-points) on 16 vCPUs, summing to 8.2 min.", "BoltzTraP2, band interpolation and Boltzmann transport, 4 runs (14 atoms, 9 bands): from 3 s (82 irreducible k-points) to 15 s (1,710 irreducible k-points) on 4 vCPUs (AMD EPYC), summing to 25 s.", "Together these used 2.2 vCPU-hours."]}}